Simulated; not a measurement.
{"formula": "BaBr2", "space_group": "Pnma", "property": "relaxed structure and ground state", "method": {"name": "revPBE+D3", "program": "dft", "in_general": "The crystal is relaxed with density functional theory in a plane-wave PAW code, using revPBE+D3, with spin. That is revPBE, a GGA functional, with the D3(BJ) correction for dispersion forces. DFT starts from a learned potential's guess (PET-MAD or PET-OMat) where that lies near the starting structure, and from the starting structure too where the guess goes far. A few collinear magnetic orders are tried wherever a moment survives, and the relaxation keeps the starting symmetry unless such an order lowers it. All this is at 0 K, for perfectly ordered crystals, without zero-point energy, spin–orbit coupling or a Hubbard U."}, "values": {"volume_Å3_per_atom": 33.84, "density_g_per_cm3": 4.86, "formation_energy_eV_per_atom": -2.324, "band_gap_eV": 4.42, "least_direct_gap_eV": 4.42, "magnetic_order": "none"}, "structure": {"cell": {"a": 8.233, "b": 4.969, "c": 9.926}, "sites": [["Ba", "4c", 0.2464, 0.25, 0.1168], ["Br", "4c", 0.0269, 0.25, 0.8301], ["Br", "4c", 0.1437, 0.25, 0.4296]], "relaxed_in": "revPBE+D3", "starting_structure": "a measured one from the Crystallography Open Database", "before_relaxation": {"space_group": "Pnma", "cell": {"a": 8.276, "b": 4.956, "c": 9.919}, "sites": [["Ba", "4c", 0.2447, 0.25, 0.1149], ["Br", "4c", 0.0284, 0.25, 0.8401], ["Br", "4c", 0.1422, 0.25, 0.4272]]}}, "measured": ["Measured at an unlisted temperature: a = 8.276 Å, b = 4.956 Å and c = 9.919 Å (Brackett et al., Journal of Physical Chemistry 67, 2132, 1963; COD 1527183). The relaxed volume is 0.2% smaller. In the measured cell, the relaxed fractional coordinates put every atom within 0.10 Å of its measured place."], "notes_on_the_results": {"notes": ["Relaxed BaBr₂: space group Pnma, 12 atoms in the primitive cell, 33.84 Å³ per atom, 4.86 g/cm³", "Neighbours: Ba has 9 Br at 3.22 to 3.76 Å. Br1 has 5 Ba (1 at 3.37, 2 at 3.39 and 2 at 3.76 Å). Br2 has 4 Ba (1 at 3.22, 2 at 3.23 and 1 at 3.30 Å).", "Formation energy: −2.324 eV per atom, from bcc Ba (space group Im-3m) and solid Br₂ (space group Cmce).", "Magnetism: no moments survive from a start with parallel spins.", "Band gap (revPBE+D3): 4.42 eV, direct, at Γ."]}, "run_times": {"this_calculation": ["revPBE+D3 single point, 2 runs (12 atoms): 4 s (108 k-points) and 10 s (24 k-points, spin-polarised) on 4 vCPUs (AMD EPYC).", "revPBE+D3 relaxation (12 atoms, 24 k-points, 5 steps): 12 s on 4 vCPUs (AMD EPYC).", "revPBE+D3 single point with band energies, 2 runs (12 atoms, 24 k-points): 5 s (bands at 14 k-points) and 10 s (bands at 54 k-points) on 4 vCPUs (AMD EPYC).", "s-dftd3, D3 dispersion energies at several volumes (12 atoms): 1 s on 4 vCPUs (AMD EPYC).", "Together these used 2.8 vCPU-minutes."]}}